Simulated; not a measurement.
{"formula": "Zn3BeTe4", "space_group": "P-43m", "property": "point defect", "of": {"defect": "Te on Zn's site"}, "method": {"name": "HSE06 supercell at one k-point, with the atoms held where r²SCAN+rVV10 left them after a search in PBEsol, and corrected for its size", "program": "VASP 6.6.1, with our DFT code for the band gap and the permittivities, and pydefect 0.10.1 for the correction"}, "notes": ["Charges from +4 to −2 were calculated, in a supercell of 48 atoms whose images lie 10.3 Å apart. There, at one mean-value k-point, away from Γ, VASP relaxed 26 defect structures with PBEsol, and then, with r²SCAN+rVV10, the best at each charge that the defect held. A relaxation stops, often at its first step in the second functional, once it is predicted to gain under 4 meV more in the first or 8 meV in the second, and that gain is counted. One that runs out of steps may have up to 50 meV left. The size correction (after Kumagai and Oba) uses a static permittivity of 9.8.", "Only the nearest neighbours are listed, so longer bonds may be left out.", "The remaining notes are on the crystal's structure and ground state.", "The gap in r²SCAN+rVV10 is typically 20 to 30% too narrow, by our tests.", "With spin–orbit coupling a gap in r²SCAN+rVV10 is usually too narrow, so it needn't be nearer the real one than the gap without."], "caution": "Some of these results are doubtful; see the notes after them.", "structure": {"cell": {"a": 5.972}, "sites": [["Zn", "3c", 0, 0.5, 0.5], ["Be", "1a", 0, 0, 0], ["Te", "4e", 0.2393, 0.2393, 0.2393]], "relaxed_in": "r²SCAN+rVV10", "starting_structure": "a calculated one, made by putting other elements into a structure from the Materials Project or the Crystallography Open Database and relaxing it with the learned potential PET-OMat"}, "values": {"host_band_gap_eV": 2.78, "stable_charges": [2, 1, 0, -2], "further_charges_may_be_stable": true, "transition_levels": [{"charges": "+2/+1", "above_valence_band_eV": 0.23, "below_conduction_band_eV": 2.55}, {"charges": "+1/0", "above_valence_band_eV": 0.51, "below_conduction_band_eV": 2.27}, {"charges": "0/-2", "above_valence_band_eV": 1.52, "below_conduction_band_eV": 1.25}]}, "ground_state": {"method": "r²SCAN+rVV10", "program": "our DFT code", "energy_above_hull_meV_per_atom": 12, "magnetic_order": "none"}, "notes_on_the_results": {"notes": ["VASP then ran HSE06 on five of the defect's structures and on the perfect cell, with the atoms held. Those are the states that were stable in r²SCAN or might become so, and the hybrid hasn't tested any other charge. The valence-band top is the perfect cell's highest level, moved by r²SCAN's step from its k-point to the true top, and the gap of 2.8 eV is HSE06's by our DFT code. These values leave out spin–orbit coupling, which narrows the ground state's gap by 0.28 eV.", "As the Fermi level rises through the gap, the defect's charge goes from +2 to +1, then 0, then −2. (+2/+1) lies 0.23 eV above the valence-band top and 2.55 eV below the conduction-band bottom. (+1/0) lies 0.51 eV above the valence-band top and 2.27 eV below the conduction-band bottom. (0/−2) lies 1.52 eV above the valence-band top and 1.25 eV below the conduction-band bottom. It takes more than one electron at once, but there the charge −1 lies 0.07 eV higher, so near that a negative U isn't shown.", "Counting from the valence-band top, the study from r²SCAN+rVV10's energies, in the same gap, has (+2/+1) at 0.23 eV; (+1/0) at 0.57 eV; (0/−1) at 1.47 eV; (−1/−2) at 1.49 eV.", "At a charge of +2, it has 4 Te at 2.92 to 2.96 Å, where Zn had 4 Te at 2.63 Å. At a charge of +1, with one unpaired electron and 82% of the atoms' spin on two Te, it has 4 Te at 2.84 to 3.27 Å, where Zn had 4 Te at 2.63 Å, and lies 0.5 Å off the site. At a charge of 0, it has 3 Te at 2.81 to 2.94 Å, where Zn had 4 Te at 2.63 Å (of which 1 Te is now 3.57 Å away), and lies 0.9 Å off the site. At a charge of −2, it has 2 Zn at 2.67 to 2.77 Å and 2 Te at 2.75 to 3.15 Å, where Zn had 4 Te at 2.63 Å (of which 2 Te are now 3.67 Å away), and lies 1.7 Å off the site, and one Te atom has moved 1.4 Å away from the defect's site, and two Te have formed a bond of 3.13 Å.", "That near the valence-band top, and at so high a charge, (+2/+1) may not lie in the gap at all, given the error of the correction for the cell's size.", "HSE06 often makes so wide a gap too narrow, by a few tenths of an eV or, in the widest, by over 2 eV, so levels may lie further from one edge or both than is given, and one just inside the true gap may be missed."], "on_the_method": {"known_error": "This sort of defect wasn't checked systematically, but donors' levels deeper than 0.1 eV were 0.3 eV from measured ones on average, and anion vacancies' 0.5 eV."}}, "run_times": {"this_property": ["Our DFT code, r²SCAN single point, 2 runs (8 atoms): 6 s (54 k-points) and 8 s (256 k-points) on 4 vCPUs (AMD EPYC).", "Our DFT code, r²SCAN single point with band energies, 2 runs (8 atoms, 54 k-points): 5 s (bands at 4 k-points) and 8 s (bands at 19 k-points) on 4 vCPUs (AMD EPYC).", "Our DFT code, HSE06 single point (8 atoms, 54 k-points): 18 s on 16 vCPUs (AMD EPYC).", "Our DFT code, r²SCAN single point with band energies (8 atoms, 5×5×5 k-mesh, bands at 4 k-points): 9 s on 4 vCPUs (AMD EPYC).", "Our DFT code, r²SCAN DFPT Γ-point phonons, permittivity and Born charges with their ground state (8 atoms, 5×5×5 k-mesh, further k-points of its own for the field's response): 93 s on 4 vCPUs (Intel Xeon Platinum 8124M).", "pydefect, finite-size charge corrections, 31 runs: 2 to 4 s each on 4 vCPUs, summing to 72 s.", "Its runs, timed or not, include those on the perfect crystal, and the semilocal search for the defect's structures."]}}